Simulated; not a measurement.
{"formula": "SrMnO2Cl", "space_group": "Cmcm", "property": "relaxed structure and formation energy", "method": {"name": "r²SCAN+U (U = 1.7 eV on Mn)", "program": "dft", "known_error": "On oxides and halides with a U in our tests, it missed measured formation enthalpies by 0.03 eV per atom and volumes by 1% on average. Its competing phases and elements may have used any of our builds. Put on one zero, their energies agreed within 0.13 meV per atom in nine of ten, but about one magnetic run in fifty ended in another state."}, "notes": ["A learned potential took the relaxation's first steps, and DFT finished it. No distortion of lower symmetry was looked for, except any that an order of spins or orbitals brings, so the crystal may be unstable against one.", "The hull is built from a list of measured and predicted phases of these elements, in the same method. Most of those were relaxed by a learned potential and then loosely by DFT, which in a few left the potential's cell as it was.", "The energies of the metals with a U, and of O₂, F₂ and Cl₂, each have a shift that is fitted to measured formation enthalpies.", "The formation energy is relative to fcc Sr (ferromagnetic in r²SCAN, unlike the real metal; the moments lower that metal by about 8 meV per Sr atom), Mn's fitted energy, O₂'s fitted energy and Cl₂'s fitted energy.", "Our list of phases has no other structure of this formula, so none was compared.", "Its gap is called direct or indirect in the zone of the magnetic cell, which is twice as large as the crystal's primitive cell and folds its bands.", "In our tests on oxides, the gap in r²SCAN with a U missed measured ones by 0.5 eV on average, and was about as often too wide as too narrow.", "r²SCAN+U can choose the wrong magnetic order, or give one to a crystal that really has none."], "caution": "Some of these results are doubtful; see the notes after them.", "values": {"formation_energy_eV_per_atom": -2.551, "energy_above_hull_meV_per_atom": 0, "band_gap_eV": 3.56, "gap_is_direct": true, "least_direct_gap_eV": 3.56, "density_g_per_cm3": 3.79, "volume_Å3_per_atom": 18.41, "magnetic_order": "antiferromagnetic", "kind_of_order_is_decided_in_this_method": true, "net_moment_μB_per_formula_unit": 0.0, "dimensions_of_bonding": 3, "is_polar": false, "nearest_neighbours_Å": {"Mn–O": 1.88, "Sr–O": 2.52, "Mn–Cl": 2.94}, "neighbours": {"Sr": "4 O at 2.52 Å and 4 Cl (2 at 3.17 and 2 at 3.19 Å)", "Mn": "4 O at 1.88 Å, 2 Mn at 2.73 Å and 1 Cl at 2.94 Å", "O": "2 Mn at 1.88 Å (93° apart) and 2 Sr at 2.52 Å", "Cl": "1 Mn at 2.94 Å and 4 Sr (2 at 3.17 and 2 at 3.19 Å)"}, "shortest_distances_of_other_pairs_Å": {"Sr–Mn": 3.23, "Sr–Sr": 3.96}, "lowest_mixture_of_other_formulas": [{"formula": "Sr4OCl6", "space_group": "P6_3mc", "share_of_atoms": 0.314, "formation_energy_eV_per_atom": -2.928, "structure_is_from": "the Materials Project"}, {"formula": "Mn3O4", "space_group": "I4_1/amd", "share_of_atoms": 0.3, "formation_energy_eV_per_atom": -2.061}, {"formula": "Sr4Mn3O8Cl2", "space_group": "I4/mmm", "share_of_atoms": 0.243, "formation_energy_eV_per_atom": -2.637, "structure_is_from": "the Materials Project"}, {"formula": "SrMnO3", "space_group": "C222_1", "share_of_atoms": 0.143, "formation_energy_eV_per_atom": -2.551, "structure_is_from": "the Materials Project"}], "energy_above_that_mixture_meV_per_atom": -8}, "structure": {"cell": {"a": 5.709, "b": 11.847, "c": 5.445}, "sites": [["Sr", "4c", 0, 0.1216, 0.25], ["Mn", "4c", 0, 0.4936, 0.25], ["O", "8e", 0.273, 0, 0], ["Cl", "4c", 0, 0.7414, 0.25]], "relaxed_in": "r²SCAN+U (U = 1.7 eV on Mn)", "before_relaxation": {"source": "a calculated one from the Alexandria database", "space_group": "Cmcm", "cell": {"a": 5.752, "b": 12.111, "c": 5.538}, "sites": [["Sr", "4c", 0, 0.1205, 0.25], ["Mn", "4c", 0, 0.4925, 0.25], ["O", "8e", 0.2712, 0, 0], ["Cl", "4c", 0, 0.74, 0.25]]}}, "notes_on_the_results": {"notes": ["Through its 4 O and 4 Cl, Sr shares faces with 2 Mn, edges with 6 Sr, and corners with 4 Sr and 6 Mn. Through its 4 O and 1 Cl, Mn shares faces with 2 Sr, edges with 2 Mn, and corners with 6 Sr.", "The relaxed crystal is itself among the listed phases, one from Alexandria.", "Occupations of the d shells' natural orbitals, out of 1 for each spin, with U = 1.7 eV on Mn: Mn, majority 1.00, 0.99 × 2, 0.96, 0.48 and minority 0.29, 0.11, 0.10 × 2, 0.08.", "The electrons with a U may settle in several states, and this is the lowest that a search found in this cell."]}, "run_times": {"relaxation_and_ground_state": ["The learned potential PET-OMat, first guess at the structure, which DFT may not use (10 atoms): 9 s on 4 vCPUs (Intel Xeon).", "r²SCAN+U single point, 14 runs (spin-polarised): from 8 s (10 atoms, 48 k-points, light settings) to 24 s (10 atoms, 200 k-points) on 4 vCPUs, summing to 3.5 min.", "r²SCAN+U single point, 2 runs (20 atoms, spin-polarised): 5 s (24 k-points, light settings) and 15 s (120 k-points) on 16 vCPUs (AMD EPYC).", "r²SCAN+U search for the lowest filling of the orbitals, 2 runs (spin-polarised, light settings): 17 s (20 atoms, 8 k-points) and 22 s (10 atoms, 3×3×3 k-mesh) on 4 vCPUs.", "r²SCAN+U relaxation (10 atoms, 48 k-points, spin-polarised, 6 steps): 21 s on 4 vCPUs (AMD EPYC).", "r²SCAN+U relaxation (20 atoms, 32 k-points, spin-polarised, 5 steps): 16 s on 16 vCPUs (Intel Xeon).", "r²SCAN+U single point with band energies, 3 runs (20 atoms, 120 k-points, spin-polarised): from 16 s (bands at 20 k-points) to 24 s (bands at 85 k-points) on 16 vCPUs (AMD EPYC), summing to 60 s.", "Together these used 44 vCPU-minutes."]}}